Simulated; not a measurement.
{"conductor": "Rh (fcc)", "boundary": "Σ3 (112)[1-10] symmetric tilt boundary", "disorientation_deg": 60.0, "guest": "Mg", "series": ["The resistance that guests add to the Σ3 (112)[1-10] symmetric tilt boundary of Rh (fcc)", "The resistance that Mg adds to conductors' grain boundaries"], "method": "Landauer transmission at zero bias between two semi-infinite perfect crystals, from plane-wave PAW DFT in our DFT code, in r²SCAN, PBEsol and LAK (the meta-GGA of Lebeda, Aschebrock and Kümmel), all on one structure. The junction's potential comes from a slab of 62 atoms, with about 15 Å or more of each crystal, k-points that span 38 Å or more, a Gaussian smearing of 0.1 eV and no search for lower electronic states. Each crystal's potential comes from a bulk run of its own. The plane waves fade out smoothly around 450 eV in r²SCAN, 360 eV in PBEsol and 570 eV in LAK. The conductance per area, G, is averaged over the electrons' energies at 300 K, with the atoms at rest, and is summed over 892 inequivalent k-points in r²SCAN, which the program refined. With G₁ and G₂ the perfect crystals' ballistic conductances, the specific resistance is 1/G − (1/G₁ + 1/G₂)/2, a formula that takes the arriving electrons' directions to be randomised. 1 fΩ m² is 10⁻¹⁵ Ω m². Those sizes and methods are of the cell with 5.65 guests per nm². The clean boundary has the same cutoffs, in its own repeat.", "structure_found_by": "The clean boundary is flat, ordered and at 0 K. 2,551 trials on interatomic potentials, ranked by the learned potential PET-MAD, proposed its forms. r²SCAN relaxed the best in a periodic bicrystal, whose boundaries are about 13 Å apart, and this is the lowest that ended soundly, or the simplest that ties with it. It was then set between two perfect crystals at r²SCAN's lattice, which were held at the offset of that bicrystal's grains, and r²SCAN relaxed the 19 Å between them again, in a slab with about 7 Å or more of each. At 1.41 guests per nm², a learned potential proposed the guest's sites, r²SCAN relaxed 5 of them, and the lowest sound one was taken. Each denser cell starts from that site in a smaller repeat, with no new search, so it needn't be the lowest form at its coverage, and whether it would form wasn't calculated. Every cell was relaxed as a bicrystal with guests at one of its two boundaries, whose grains could part and slide, and then between perfect crystals as the clean one was. The guests are an ordered array, and not a random one. The dilute guest had no moment over 0.1 μB, so no cell has spin.", "tests": "On 15 ordered grain boundaries in 11 conductors, 25 Å of each crystal in the slab changed the resistance by at most 0.5%. Relaxing a region about 10 Å thicker around each of those boundaries changed its resistance by at most 2%. As a second code, SIESTA with TBtrans repeated 200 of our smaller ordered boundaries in PBEsol, on the same structures and by the same formula. Of those, 95 had a guest, and 183 were drawn at random. It gave no result on 2 more. Our DFT code's whole resistance differed from SIESTA's by a median 1.3%, and by at most 20%. In seven null tests, in which the guest was the host's own atom in a shaken supercell, the resistance came within 1.5% of the clean boundary's, and our margin for a real change is twice that. Without the refined run, what the guests add in the main method moved by a median 0.2% of the clean boundary's resistance, and by at most 3%, in 51 cells of 19 cases. A null test at copper's coherent twin was then 3.6% off, so without that run the margin is 7% at a boundary that reflects under a tenth.", "lab_check": "We found no usable measurement of what a known amount of an impurity adds to a boundary's resistance. On elemental metals' clean boundaries this method missed its lab check, as in earlier studies, since real polycrystals resisted up to several times as much.", "the_dilute_site": {"about": "In r²SCAN, PBEsol and RPBE, on r²SCAN's structures, scaled to each method's lattice, at a fixed length and at 0 K. A negative energy favours the boundary over the guest's lowest site in the bulk. In 20 tests, twice the area moved such an energy by about 0.04 eV on average (3 to 6% of the mean size), and by 0.2 eV at most. The lab check above isn't of these energies.", "sort": "in place of Rh", "distance_from_the_boundary's_plane_A": 1.79, "segregation_energy_eV": {"r²SCAN": -0.17, "PBEsol": -0.23, "RPBE": -0.2}}, "by_coverage": [{"guests_per_nm2": 1.41, "guests'_spacing_along_their_rows_and_between_those_A": [8.5, 8.3], "doubts": ["Some of these results are doubtful; see the notes after them."], "results": {"r²SCAN": {"specific_resistance_fOhm_m2": 0.405, "conductance_per_fOhm_m2": 1.193, "perfect_crystal's_ballistic_conductance_per_fOhm_m2": 2.31, "percent_of_channels_reflected": 48.4, "program's_estimate_of_the_k_sum's_error_in_the_conductance_percent": 0.8}, "PBEsol": {"specific_resistance_fOhm_m2": 0.42, "conductance_per_fOhm_m2": 1.168, "perfect_crystal's_ballistic_conductance_per_fOhm_m2": 2.3, "percent_of_channels_reflected": 49.1, "program's_estimate_of_the_k_sum's_error_in_the_conductance_percent": 0.8}, "LAK": {"specific_resistance_fOhm_m2": 0.387, "conductance_per_fOhm_m2": 1.226, "perfect_crystal's_ballistic_conductance_per_fOhm_m2": 2.33, "percent_of_channels_reflected": 47.4, "program's_estimate_of_the_k_sum's_error_in_the_conductance_percent": 0.7}}, "clean_boundary's_specific_resistance_fOhm_m2": {"r²SCAN": 0.368, "PBEsol": 0.385, "LAK": 0.347}, "added_resistance_fOhm_m2": {"r²SCAN": 0.038, "PBEsol": 0.035, "LAK": 0.039}, "added_as_percent_of_the_clean": {"r²SCAN": 10, "PBEsol": 9, "LAK": 11}, "agreement": "All 3 methods with a value have it raise the resistance, by 9% to 11%.", "in_r²SCAN": {"guest's_neighbours_within_1.25_times_its_shortest_bonds_A": {"Rh": [2.64, 2.71, 2.71, 2.72, 2.72, 2.73, 2.73, 2.73, 2.9, 2.9, 2.94]}, "widening_over_the_clean_boundary_A": 0.03, "grains'_slide_from_the_start_A": 0.09, "largest_change_in_a_distance_under_3.5_A_from_the_start_A": 0.05, "guest's_Bader_charge_e": 1.61}, "notes_on_the_results": {"doubts": ["In r²SCAN and PBEsol and LAK this cell or the clean one lacks the second, refined self-consistent run, so their difference is less sure."]}}, {"guests_per_nm2": 2.83, "guests'_spacing_along_their_rows_and_between_those_A": [5.4, 6.6], "doubts": ["Some of these results are doubtful; see the notes after them."], "results": {"r²SCAN": {"specific_resistance_fOhm_m2": 0.478, "conductance_per_fOhm_m2": 1.099, "perfect_crystal's_ballistic_conductance_per_fOhm_m2": 2.31, "percent_of_channels_reflected": 52.5, "program's_estimate_of_the_k_sum's_error_in_the_conductance_percent": 0.8}, "PBEsol": {"specific_resistance_fOhm_m2": 0.488, "conductance_per_fOhm_m2": 1.083, "perfect_crystal's_ballistic_conductance_per_fOhm_m2": 2.3, "percent_of_channels_reflected": 52.9, "program's_estimate_of_the_k_sum's_error_in_the_conductance_percent": 0.8}, "LAK": {"specific_resistance_fOhm_m2": 0.463, "conductance_per_fOhm_m2": 1.122, "perfect_crystal's_ballistic_conductance_per_fOhm_m2": 2.33, "percent_of_channels_reflected": 51.9, "program's_estimate_of_the_k_sum's_error_in_the_conductance_percent": 0.8}}, "clean_boundary's_specific_resistance_fOhm_m2": {"r²SCAN": 0.368, "PBEsol": 0.385, "LAK": 0.347}, "added_resistance_fOhm_m2": {"r²SCAN": 0.11, "PBEsol": 0.103, "LAK": 0.115}, "added_as_percent_of_the_clean": {"r²SCAN": 30, "PBEsol": 27, "LAK": 33}, "agreement": "All 3 methods with a value have it raise the resistance, by 27% to 33%.", "in_r²SCAN": {"guest's_neighbours_within_1.25_times_its_shortest_bonds_A": {"Rh": [2.62, 2.7, 2.7, 2.71, 2.71, 2.72, 2.72, 2.77, 2.95, 2.95, 2.96]}, "widening_over_the_clean_boundary_A": 0.05, "grains'_slide_from_the_start_A": 0.26, "largest_change_in_a_distance_under_3.5_A_from_the_start_A": 0.39, "guest's_Bader_charge_e": 1.62}, "notes_on_the_results": {"doubts": ["In r²SCAN and PBEsol and LAK this cell or the clean one lacks the second, refined self-consistent run, so their difference is less sure."]}}, {"guests_per_nm2": 5.65, "guests'_spacing_along_their_rows_and_between_those_A": [2.7, 6.6], "doubts": ["Some of these results are doubtful; see the notes after them."], "results": {"r²SCAN": {"specific_resistance_fOhm_m2": 0.61, "conductance_per_fOhm_m2": 0.9594, "perfect_crystal's_ballistic_conductance_per_fOhm_m2": 2.31, "percent_of_channels_reflected": 58.5, "program's_estimate_of_the_k_sum's_error_in_the_conductance_percent": 0.8}, "PBEsol": {"specific_resistance_fOhm_m2": 0.617, "conductance_per_fOhm_m2": 0.9506, "perfect_crystal's_ballistic_conductance_per_fOhm_m2": 2.3, "percent_of_channels_reflected": 58.6, "program's_estimate_of_the_k_sum's_error_in_the_conductance_percent": 0.8}, "LAK": {"specific_resistance_fOhm_m2": 0.6, "conductance_per_fOhm_m2": 0.9719, "perfect_crystal's_ballistic_conductance_per_fOhm_m2": 2.33, "percent_of_channels_reflected": 58.4, "program's_estimate_of_the_k_sum's_error_in_the_conductance_percent": 0.8}}, "clean_boundary's_specific_resistance_fOhm_m2": {"r²SCAN": 0.368, "PBEsol": 0.385, "LAK": 0.347}, "added_resistance_fOhm_m2": {"r²SCAN": 0.243, "PBEsol": 0.231, "LAK": 0.253}, "added_as_percent_of_the_clean": {"r²SCAN": 66, "PBEsol": 60, "LAK": 73}, "agreement": "All 3 methods with a value have it raise the resistance, by 60% to 73%.", "in_r²SCAN": {"guest's_neighbours_within_1.25_times_its_shortest_bonds_A": {"Rh": [2.64, 2.69, 2.69, 2.71, 2.71, 2.87, 2.91, 2.91, 2.94], "Mg": [2.69, 2.69]}, "widening_over_the_clean_boundary_A": 0.08, "grains'_slide_from_the_start_A": 0.39, "largest_change_in_a_distance_under_3.5_A_from_the_start_A": 0.26, "guest's_Bader_charge_e": 1.58}, "notes_on_the_results": {"doubts": ["From its start at the searched site the grains slid by 0.4 Å, and neighbours' distances changed by up to 0.3 Å. So the boundary has changed its form, and the added resistance includes that.", "In r²SCAN and PBEsol and LAK this cell or the clean one lacks the second, refined self-consistent run, so their difference is less sure."]}}], "the_boundary": {"about": "In r²SCAN, for the clean boundary in the periodic bicrystal. A bond joins atoms within 3.24 Å. An atom is disturbed if its neighbours lie, as a root mean square, over a tenth of the shortest bond from their places in either grain.", "lattice_constants_A": [3.801, 3.801, 3.801], "energy_J_m2": 0.969, "excess_volume_A3_per_A2": 0.21, "repeat's_area_A2": 17.7, "the_boundary's_plane_is": "a glide plane", "disturbed_atoms_per_nm2": 33.9, "net_bonds_missing_per_nm2": 22.6, "shortest_distances_A": {"bicrystal": {"Rh–Rh": 2.59}, "bulk": {"Rh–Rh": 2.69}}}, "structure_at_5.65_guests_per_nm2": {"guest's_place_among_the_atoms_between_counted_from_0": 9, "repeat_in_the_plane_A": [[2.6874, 0.0, 0.0], [0.0, 6.5829, 0.0]], "lower_crystal": {"fills_the_heights_below_A": 3.202, "vectors_A": [[-2.6874, 0.0, 0.0], [0.0, -6.5829, 0.0], [1.3437, -2.1943, 0.7758]], "atoms_A": [["Rh", 0.67, 3.843, 6.693]]}, "atoms_between_A": [["Rh", 0.67, 6.034, 3.61], ["Rh", 2.013, 3.832, 4.352], ["Rh", 0.67, 1.64, 5.147], ["Rh", 2.013, 6.041, 5.926], ["Rh", 0.67, 3.844, 6.661], ["Rh", 2.013, 1.635, 7.499], ["Rh", 0.67, 6.04, 8.285], ["Rh", 2.013, 3.882, 8.955], ["Rh", 0.669, 1.638, 9.81], ["Mg", 2.013, 6.121, 10.866], ["Rh", 0.669, 3.816, 11.206], ["Rh", 2.013, 1.814, 12.209], ["Rh", 2.013, 4.563, 13.276], ["Rh", 0.669, 0.175, 13.864], ["Rh", 2.013, 2.348, 14.76], ["Rh", 0.669, 4.544, 15.541], ["Rh", 2.013, 0.164, 16.26], ["Rh", 0.669, 2.35, 17.068], ["Rh", 2.013, 4.55, 17.857], ["Rh", 0.669, 0.154, 18.599], ["Rh", 2.013, 2.348, 19.386], ["Rh", 0.669, 4.544, 20.173], ["Rh", 2.013, 0.155, 20.937], ["Rh", 0.669, 2.349, 21.711]], "upper_crystal": {"fills_the_heights_above_A": 22.105, "vectors_A": [[2.6874, 0.0, 0.0], [0.0, 6.5829, 0.0], [-1.3437, 2.1943, 0.7758]], "atoms_A": [["Rh", 2.013, 2.353, 19.39]]}}, "run_times": ["r²SCAN relaxation between two leads, in our DFT code, 2 runs (42 atoms): 49 to 183 s each on 16 vCPUs (AMD EPYC, Intel Xeon).", "r²SCAN relaxation of a bicrystal and its third vector, in our DFT code, 2 runs (128 atoms): 56 to 183 s each on 32 vCPUs (AMD EPYC, Intel Xeon).", "r²SCAN relaxation between two leads, in our DFT code, 2 runs (84 to 168 atoms): 93 to 608 s each on 32 vCPUs (AMD EPYC, Intel Xeon).", "r²SCAN transmission in our DFT code, 2 runs (124 to 248 atoms): 2,786 to 6,720 s each on 32 vCPUs (AMD EPYC, Intel Xeon).", "PBEsol transmission in our DFT code, 2 runs (124 to 248 atoms): 2,404 to 6,029 s each on 32 vCPUs (Intel Xeon).", "LAK transmission in our DFT code, in which at least one calculation stopped for want of memory (248 atoms): 680 s on 32 vCPUs (AMD EPYC).", "LAK transmission in our DFT code (248 atoms): 402 s on one H100.", "r²SCAN transmission in our DFT code, 2 runs (62 atoms): 545 to 723 s each on 16 vCPUs (AMD EPYC, Intel Xeon 6975P-C).", "PBEsol transmission in our DFT code, 2 runs (62 atoms): 543 to 689 s each on 16 vCPUs (AMD EPYC, Intel Xeon 6975P-C).", "LAK transmission in our DFT code, 2 runs (62 atoms): 680 to 691 s each on 16 vCPUs (AMD EPYC, Intel Xeon 6975P-C).", "r²SCAN relaxation of a bicrystal and its third vector, in our DFT code, 4 runs (32 to 64 atoms): 22 to 83 s each on 16 vCPUs (AMD EPYC, Intel Xeon 6975P-C).", "LAK transmission in our DFT code (124 atoms): 1,435 s on 32 vCPUs (AMD EPYC)."]}